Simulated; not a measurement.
{"material": "amorphous Zr₇₅Al₁₅Ta₁₀ oxide", "family": "amorphous high-κ oxides", "design": {"base": "Zr", "second": "Al", "second_percent": 15, "third": "Ta", "third_percent": 10, "fourth": null, "fourth_percent": 0, "nitrogen": 0}, "nominal_atomic_percent": {"Al": 5.04, "O": 66.39, "Ta": 3.36, "Zr": 25.21}, "method": "One cell of this glass, which learned potentials quenched from the melt and DFT then relaxed. One cell's values scatter about the glass's. Springs kept the hot anions from pairing. So fast a quench leaves more disorder than a real glass has, and the composition may really crystallise or unmix. VASP then calculated the cells in r²SCAN+rVV10 at one k-point, without spin. A cell counts as relaxed if no force is over 0.15 eV/Å. A learned potential proposes how the ions follow a strain or a field, and directions in which it slides are pinned. That can leave one cell's modulus a fifth too high. The moduli are Voigt's averages, an upper bound. Neighbours are counted within 1.32 times the cation's usual distance to its three nearest anions, and their means are over the cations. The mean bond length averages each kind of bond's median. The formation energy is from the elements' crystals and molecules, whose runs had their own cutoff and k-meshes, with no correction. The electrons' responses are plain r²SCAN's. The spectrum is of independent electrons on a finer mesh, with the empty bands raised by HSE06's shift. Tauc's line is fitted where α is 30,000 to 200,000 per cm, and no gap is given where it ends well below the cells' lowest transitions. The index is at 633 nm, from ε∞ in a finite field, with that spectrum's dispersion.", "check_against_measurements": {"summary": "Against measurements on dense films and bulk glasses of oxides and oxynitrides, this method's mean error, and its root-mean-square error in a change, were: density 1% low and 5% (45 cases); Young's modulus 18% low and 21% (29 cases); index 1% high and 3% (34 cases); dielectric constant κ 3% low and 37% (76 cases); Tauc gap 13% low and 23% (31 cases, and 1 with no value). Over amorphous materials of all sorts, they were 1% high and 2% for 50 bond lengths, and 1% high and 13% for 53 coordination numbers. No formation energy or thermal conductivity was compared.", "properties": {"density": {"bar": "met", "least_change_taken_as_resolved": "12%"}, "Young's modulus": {"bar": "missed, with an error in a change of 21% (23% among films), against a bar of 11% and 64% for predicting no change", "least_change_taken_as_resolved": "26%"}, "refractive index": {"bar": "missed, with an error in a change of 4.1% among films, against a bar of 3.5% and 19% for predicting no change", "least_change_taken_as_resolved": "7%"}, "dielectric constant κ": {"bar": "missed, with an error in a change of 37% (45% among films), against a bar of 15% and 90% for predicting no change", "least_change_taken_as_resolved": "57%"}, "Tauc gap": {"bar": "missed, with an error in a change of 23%, against a bar of 9% and 39% for predicting no change", "least_change_taken_as_resolved": "26%"}, "mean bond length": {"bar": "missed, with an error in a change of 2.7% among films, against a bar of 2% and 22% for predicting no change", "least_change_taken_as_resolved": "4%"}, "mean coordination number": {"bar": "missed, with an error in a change of 13% (15% among films), against a bar of 10% and 69% for predicting no change", "least_change_taken_as_resolved": "17%"}}}, "known_limit": "In the comparison with measurements, five of nine films with much La or Zr had a calculated κ of 1.6 to 1.8 times the measured one, though two of LaLuO₃ had a third too little. So a rise in κ that comes from adding either may not be real.", "atoms_in_the_cell": {"Al": 5, "O": 65, "Ta": 3, "Zr": 25}, "density_g_per_cm3": 5.334, "youngs_modulus_gpa": 132.479, "mean_coordination": 6.061, "mean_bond_length_angstrom": 2.083, "formation_energy_ev_per_atom": -3.537, "static_dielectric_constant": 17.444, "refractive_index": 2.092, "tauc_gap_ev": 5.224, "bulk_modulus_gpa": 97.542, "shear_modulus_gpa": 52.008, "electronic_dielectric_constant": 4.232, "hse06_gap_between_levels_at_gamma_ev": 5.147, "failures": [], "structure_from_the_learned_potential": {"cubic_cell_side_angstrom": 10.767, "positions_angstrom": {"Al": [[6.621, 4.571, 6.905], [4.425, 9.999, 5.013], [9.866, 10.547, 5.67], [6.644, 1.958, 8.872], [4.743, 1.611, 0.185]], "O": [[2.175, 7.656, 8.386], [5.813, 3.242, 7.727], [0.28, 1.57, 9.903], [8.484, 9.344, 5.107], [0.066, 7.51, 2.219], [1.436, 2.388, 4.272], [5.125, 0.061, 6.496], [6.068, 8.846, 5.251], [8.694, 5.545, 2.339], [2.035, 4.527, 8.714], [10.276, 6.441, 8.029], [1.448, 6.533, 0.231], [10.424, 3.611, 8.293], [10.36, 0.14, 4.031], [3.564, 8.471, 5.243], [3.387, 5.399, 1.581], [7.957, 8.574, 8.184], [5.483, 10.652, 0.114], [4.839, 1.412, 9.007], [9.343, 2.952, 4.164], [0.104, 0.088, 1.6], [4.09, 7.786, 10.532], [4.964, 2.353, 1.881], [8.953, 4.996, 10.293], [0.037, 9.026, 6.052], [0.149, 1.075, 6.48], [1.817, 5.989, 6.233], [9.224, 6.351, 4.904], [6.044, 6.703, 3.204], [6.767, 7.337, 10.14], [1.542, 2.098, 1.788], [4.253, 5.011, 9.498], [6.523, 2.285, 10.653], [6.229, 5.22, 5.309], [8.455, 0.684, 6.411], [9.129, 2.451, 1.371], [8.624, 8.464, 2.669], [8.343, 2.434, 8.624], [6.988, 0.208, 8.573], [2.592, 8.582, 1.615], [3.228, 0.535, 4.59], [4.949, 9.91, 3.264], [6.394, 8.71, 1.464], [3.306, 2.701, 10.442], [8.503, 10.152, 0.166], [1.003, 5.134, 3.021], [0.671, 9.265, 10.453], [7.365, 0.594, 2.935], [9.199, 7.364, 0.158], [6.789, 3.714, 3.201], [5.144, 9.013, 8.441], [0.492, 4.125, 0.31], [6.064, 5.207, 1.073], [2.588, 10.078, 6.944], [0.258, 4.015, 5.976], [8.167, 3.994, 6.306], [1.281, 7.68, 4.352], [4.63, 6.534, 7.036], [3.545, 6.045, 4.051], [6.929, 5.772, 8.151], [2.933, 10.063, 9.783], [2.697, 1.471, 8.031], [2.946, 3.302, 6.36], [3.659, 3.562, 3.732], [3.408, 0.496, 1.265]], "Ta": [[3.998, 10.555, 8.184], [0.682, 5.075, 7.525], [2.205, 8.123, 10.166]], "Zr": [[1.858, 8.16, 6.299], [9.914, 9.166, 1.092], [7.133, 2.252, 1.877], [2.07, 1.378, 6.105], [3.18, 1.78, 2.939], [8.518, 6.653, 9.025], [7.055, 9.498, 3.422], [3.779, 3.224, 8.266], [2.076, 6.877, 2.634], [7.156, 9.889, 6.849], [5.015, 4.841, 2.762], [7.184, 6.733, 1.419], [9.988, 7.971, 4.266], [4.423, 9.428, 1.358], [10.558, 1.767, 2.976], [5.055, 6.964, 5.164], [6.932, 9.495, 10.013], [9.651, 2.966, 10.153], [10.258, 5.736, 1.084], [8.272, 4.644, 4.301], [2.493, 4.508, 0.026], [2.0, 4.423, 4.696], [9.444, 2.551, 6.824], [5.104, 6.716, 8.958], [1.495, 0.566, 0.214]]}}, "structure_relaxed_by_dft": {"cubic_cell_side_angstrom": 10.757, "positions_angstrom": {"Al": [[6.598, 4.591, 6.89], [4.416, 9.98, 5.014], [9.847, 10.541, 5.656], [6.627, 1.968, 8.842], [4.742, 1.613, 0.181]], "O": [[2.205, 7.631, 8.39], [5.796, 3.254, 7.709], [0.25, 1.582, 9.87], [8.468, 9.338, 5.102], [0.079, 7.524, 2.218], [1.439, 2.368, 4.263], [5.116, 0.059, 6.488], [6.055, 8.831, 5.259], [8.686, 5.55, 2.342], [2.026, 4.497, 8.728], [10.286, 6.446, 8.017], [1.467, 6.513, 0.246], [10.385, 3.623, 8.272], [10.346, 0.115, 4.007], [3.56, 8.454, 5.27], [3.379, 5.364, 1.594], [7.96, 8.572, 8.18], [5.491, 10.668, 0.125], [4.83, 1.422, 8.996], [9.335, 2.932, 4.189], [0.129, 0.124, 1.57], [4.106, 7.773, 10.533], [4.951, 2.367, 1.866], [8.924, 5.009, 10.292], [0.032, 9.028, 6.052], [0.139, 1.067, 6.469], [1.826, 5.972, 6.231], [9.21, 6.359, 4.905], [6.035, 6.726, 3.2], [6.77, 7.327, 10.134], [1.552, 2.147, 1.765], [4.238, 4.978, 9.522], [6.522, 2.301, 10.624], [6.227, 5.21, 5.271], [8.437, 0.689, 6.394], [9.114, 2.458, 1.371], [8.62, 8.468, 2.654], [8.322, 2.43, 8.588], [6.956, 0.211, 8.56], [2.598, 8.562, 1.61], [3.231, 0.529, 4.597], [4.944, 9.887, 3.273], [6.391, 8.721, 1.446], [3.259, 2.635, 10.425], [8.508, 10.155, 0.15], [0.996, 5.128, 3.009], [0.695, 9.272, 10.44], [7.356, 0.586, 2.917], [9.208, 7.374, 0.152], [6.788, 3.709, 3.193], [5.149, 8.977, 8.422], [0.461, 4.125, 0.294], [6.061, 5.206, 1.079], [2.579, 10.059, 6.962], [0.263, 4.005, 5.96], [8.15, 4.015, 6.3], [1.282, 7.662, 4.36], [4.656, 6.453, 7.031], [3.539, 6.043, 4.053], [6.928, 5.772, 8.146], [2.971, 10.049, 9.798], [2.693, 1.452, 8.03], [2.927, 3.294, 6.36], [3.669, 3.554, 3.75], [3.404, 0.492, 1.288]], "Ta": [[4.01, 10.535, 8.18], [0.687, 5.06, 7.525], [2.213, 8.111, 10.175]], "Zr": [[1.842, 8.142, 6.31], [9.926, 9.18, 1.09], [7.117, 2.253, 1.864], [2.058, 1.357, 6.109], [3.174, 1.78, 2.945], [8.524, 6.656, 9.012], [7.045, 9.487, 3.421], [3.763, 3.221, 8.257], [2.08, 6.869, 2.637], [7.149, 9.874, 6.843], [5.018, 4.841, 2.776], [7.184, 6.734, 1.416], [9.984, 7.975, 4.259], [4.422, 9.427, 1.353], [10.547, 1.764, 2.965], [5.05, 6.958, 5.163], [6.933, 9.489, 10.008], [9.602, 2.972, 10.129], [10.251, 5.74, 1.089], [8.265, 4.643, 4.301], [2.469, 4.46, 0.058], [1.994, 4.415, 4.697], [9.425, 2.555, 6.779], [5.098, 6.686, 8.966], [1.517, 0.622, 0.173]]}}, "run_times": ["melt and quench on the learned potential PET-MAD-S 1.6 (with VASP's single points, to correct its pressure), 6 runs (96 to 104 atoms): 3,567 to 4,162 s each on 4 vCPUs (Intel Xeon).", "r²SCAN+rVV10 relaxation in VASP, 6 runs (96 to 104 atoms): 355 to 1,704 s each on 16 vCPUs (AMD EPYC, Intel Xeon).", "r²SCAN response to a field in VASP, 4 runs (96 to 98 atoms): 1,062 to 2,547 s each on 16 vCPUs (AMD EPYC, Intel Xeon).", "r²SCAN+rVV10 force constants in VASP, 4 runs (96 to 98 atoms): 428 to 668 s each on 16 vCPUs (AMD EPYC).", "r²SCAN+rVV10 elastic constants in VASP, 6 runs (96 to 104 atoms): 744 to 1,324 s each on 16 vCPUs (AMD EPYC, Intel Xeon).", "HSE06 levels in VASP, 4 runs (96 to 98 atoms): 163 to 339 s each on 16 vCPUs (AMD EPYC, Intel Xeon).", "r²SCAN optical spectrum in VASP, 4 runs (96 to 98 atoms): 504 to 1,095 s each on 16 vCPUs (AMD EPYC, Intel Xeon)."]}